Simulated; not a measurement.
{"step": "Al(CH3)I2* → Al(CH3)I* + I*", "face": "γ-TiAl(110)", "about": "Part of a network of reactions for the thermal atomic layer deposition of TiAl on itself. The slab was cut from the crystal at rev-vdW-DF2's lattice (a = 2.808, c = 4.064 Å), and is 8.4 Å thick, with its lowest 57% of atoms held and Al outermost. Its indices are those of the usual four-atom cell, whose a is √2 times that one. In rev-vdW-DF2 it had the lowest surface energy, by only 1 to 3%, of 8 endings of 5 low-index faces that aren't polar, each in its smallest cell, at chemical potentials midway between those of the film's equilibria with its two neighbouring solids. In rev-vdW-DF2's tests of this slab with Cl, CO and an adatom, a finer k-mesh than the energies' moved an energy of adsorption by up to 0.02 eV (1.3%), a wider cell (where the site was the same) by 0.02 eV (1.4%), and more held layers by 0.09 eV (6.0%), where the percentages are of those energies' mean size. The film is taken to be this form of the crystal, though it may grow in another, or be amorphous. The clean slab has no moment in rev-vdW-DF2, but r²SCAN+rVV10 has a magnetic state that is 5 meV an atom lower, which isn't used.", "method": "Plane-wave PAW DFT in our DFT code. rev-vdW-DF2 made the structures and vibrations, from starts that learned potentials proposed, and r²SCAN+rVV10, optB88-vdW and RPBE are single points on those structures. optB88-vdW is close kin to rev-vdW-DF2, so their agreement shows little, and RPBE has no dispersion, so it binds large fragments too weakly. A star marks what is adsorbed. Each fragment is alone in its cell on a clean face, where a film that grows is crowded and rough. Energies are electronic, with no zero-point energy unless they say so. The slab is Al48Ti36, with its lowest 48 atoms held, in a cell of 1.37 nm² by 25 Å, with a dipole correction. Its k-mesh is 2×2 shifted for structures and 3×3 for energies, which are extrapolated from a Gaussian smearing of 0.2 eV. Each energy had a search for lower electronic states. rev-vdW-DF2's also tested for a magnet, and the other methods have spin only where it found one. Wavenumbers are with the slab held still, so by the reduced mass the stretch of a bond to one of its atoms is too low, by up to about half where that atom is much the lighter. Reactants and products are each at their lowest found, and apart, from runs that aren't among those timed here. Free molecules and solids were relaxed in rev-vdW-DF2 too, in cells and meshes of their own, and each method has one cutoff for them and the slab. Atoms count as bonded within 1.22 times the sum of their covalent radii plus 0.1 Å, and hollows of different stacking aren't told apart.", "search": "The learned potential PET-MAD began 18 scans and 40 guesses with the bonds half made, and refined the lowest, which it also tried at 24 other places. Another learned potential climbed from 32 copies of the lowest tops. DFT tried 1 of the lowest paths, and a lower one may exist. Moves between sites and conformers are taken to be faster than the step. One calculator jumped between all these structures, which is the likely cause of any warning on its trajectory's energy.", "known_errors": ["Against 15 barriers of small molecules on Ru, Rh, Ir and NiAl, derived from measurements (three are those of functionals that match molecular beams, one of them RPBE), the mean absolute error was 0.41 eV (46% of the mean size) in rev-vdW-DF2, 0.50 (55%) in r²SCAN+rVV10, 0.35 (39%) in optB88-vdW and 0.16 (18%) in RPBE. On average rev-vdW-DF2 put the 7 from the gas 0.56 eV (77%) too low, the 5 splittings on the surface 0.29 eV (31%) too low and the 3 recombinations 0.28 eV (22%) too high. In rev-vdW-DF2, 29 differences between them of over 0.2 eV (0.87 on average) were 58% off, and 86% had the right sign. So rev-vdW-DF2 missed our pass mark (0.2 eV and 25%, with differences under 50% off and 85% right in sign). RPBE met it. Trends between faces are barely tested. No measured case had a halogen, a precursor or a large ligand, or was on Mo or a silicide.", "In all 26 whole reactions that were checked against tabulated enthalpies (of metal halides, carbonyls and RuO₄), all four methods put the way from the gaseous precursor to the film too far uphill, by a mean 1.6 to 1.9 eV a molecule (47% to 57% of the mean size). Their spread doesn't show this error, and how it's shared among the steps is unknown.", "A random 162 steps were searched again on PET-MAD alone, about three times as hard and from another seed. In rev-vdW-DF2 its top was over 0.1 eV lower (about 14% of a typical barrier) in 24, and that much higher in 11. Only 10 of the lower ones were converged saddles that lead to the products, and those were at most 0.5 eV lower.", "As a test of the program alone, VASP made r²SCAN+rVV10 single points on the same structures for 1099 steps of smaller fragments without spin. Its barriers differed from our DFT code's by a mean 0.004 eV (0.6% of their mean size), and by at most 0.03."], "outcome": "The top is a saddle that was converged on DFT's forces, with a negative curvature along its mode. DFT relaxations from its two sides gave the structures before and after it. Those could stop at 0.05 eV/Å, so either may be a shelf and no true minimum.", "top_above_the_reactants_eV": {"rev-vdW-DF2": 0.01, "r²SCAN+rVV10": 0.02, "optB88-vdW": 0.02, "RPBE": 0.03, "range": "0.02 eV, of values near zero (0.01 eV without RPBE)"}, "top_above_the_free_molecule_eV": {"rev-vdW-DF2": -1.89, "r²SCAN+rVV10": -2.0, "optB88-vdW": -1.89, "RPBE": -0.98, "range": "1.02 eV, 60% of their mean size (0.11 eV without RPBE)", "signs": "agree"}, "reaction_energy_eV": {"rev-vdW-DF2": 0.0, "r²SCAN+rVV10": 0.01, "optB88-vdW": 0.02, "RPBE": -0.07, "range": "0.09 eV, of values near zero (0.02 eV without RPBE)", "signs": "too near zero to tell"}, "rates": {"about": "By transition-state theory, at kT/h over the highest in free energy of the top and the two sides, with no tunnelling, diffusion or count of equivalent paths. Where two fragments meet, a constant is per site, and is to be multiplied by both coverages. The adsorbate's atoms vibrate harmonically on a rigid slab, with imaginary modes and those under 50 cm⁻¹ raised to that, which understates the entropy of what is loosely bound.", "°C": [200, 300, 400], "forward": {"rev-vdW-DF2_zero_point_change_to_the_top_eV": 0.0, "rev-vdW-DF2_prefactor_over_the_top_at_300_°C_per_s": "1.5e+12", "log10_rate_constant_per_s": {"rev-vdW-DF2": [12.1, 12.1, 12.1], "r²SCAN+rVV10": [12.0, 12.0, 12.0], "optB88-vdW": [12.0, 12.0, 12.1], "RPBE": [11.9, 12.0, 12.0], "range": [0.2, 0.1, 0.1], "range_without_RPBE": [0.1, 0.1, 0.1]}}, "backward": {"rev-vdW-DF2_zero_point_change_to_the_top_eV": 0.0, "rev-vdW-DF2_prefactor_over_the_top_at_300_°C_per_s": "9.9e+11", "log10_rate_constant_per_s": {"rev-vdW-DF2": [11.9, 11.9, 11.9], "r²SCAN+rVV10": [11.9, 11.9, 11.9], "optB88-vdW": [12.0, 12.0, 12.0], "RPBE": [11.0, 11.2, 11.3], "range": [1.0, 0.8, 0.7], "range_without_RPBE": [0.1, 0.1, 0.1]}}, "from_the_gas": {"about": "Of an ideal gas that is trapped at every collision, and then either leaves or takes this step, on 15 sites a nm².", "collisions_per_site_and_s_at_10_Pa": [4700.0, 4300.0, 3900.0], "log10_chance_per_collision": {"rev-vdW-DF2": [0.0, 0.0, 0.0], "r²SCAN+rVV10": [0.0, 0.0, 0.0], "optB88-vdW": [0.0, 0.0, 0.0], "RPBE": [0.0, 0.0, 0.0], "range": [0.0, 0.0, 0.0], "range_without_RPBE": [0.0, 0.0, 0.0]}}}, "in_rev-vdW-DF2": {"apart": {"Al(CH3)I2*": "Al to 4 Al and 1 Ti; I to 1 Al (×2)", "Al(CH3)I*": "Al to 4 Al and 1 Ti; I to 1 Al", "I*": "I to 2 Al"}, "along_the_path": {"before": {"eV_against_the_top_on_the_structures_mesh": -0.01, "parting_Al1–I6_Å": 2.93, "bonded": "Al to 4 Al and 1 Ti; I to 1 Al (×2)"}, "top": {"eV_against_the_top_on_the_structures_mesh": 0.0, "parting_Al1–I6_Å": 3.16, "bonded": "Al to 4 Al and 1 Ti; I to 1 Al (×2)"}, "after": {"eV_against_the_top_on_the_structures_mesh": -0.07, "parting_Al1–I6_Å": 3.8, "bonded": "Al to 4 Al and 1 Ti; I to 2 Al; I to 1 Al"}}, "at_the_top": {"bonds_to_the_slab_Å": {"Al1–Ti(s)": [2.71], "Al1–Al(s)": [2.89, 2.9, 2.95, 2.96], "I6–Al(s)": [2.7], "I7–Al(s)": [2.72]}, "own_bonds_Å": {"Al1–C2": 1.98, "C2–H3": 1.1, "C2–H4": 1.1, "C2–H5": 1.1, "Al1–I6": 3.16, "Al1–I7": 2.9}, "bader_charge_e": -1.08, "bader_charges_e": {"Al1": 1.03, "C2": -0.7, "H3": 0.01, "H4": -0.02, "H5": -0.01, "I6": -0.68, "I7": -0.72}, "work_function_eV": {"clean": 4.29, "with_it": 4.74}, "d_band_centre_of_the_bonded_atoms_when_clean_eV": 1.13, "largest_move_of_a_slab_atom_Å": 0.19, "wavenumbers_cm-1": "17i 19 28 46 89 96 101 121 136 161 180 203 597 637 658 1164 1380 1388 2915 2983 3022", "structure_Å": "Al1 0.00 0.00 1.50; C2 -0.43 1.22 3.00; H3 -0.30 0.72 3.97; H4 -1.47 1.59 2.94; H5 0.24 2.10 2.96; I6 -2.03 -2.09 2.72; I7 2.16 -1.37 2.87; Ti(s) 0.03 -0.01 -1.21; Al(s) 2.15 -1.41 0.15; Al(s) -2.12 -1.39 0.11; Al(s) 2.11 1.42 -0.02; Al(s) -2.09 1.41 -0.04"}}, "notes": ["No barrier was sought between the gas and its adsorbed state."], "run_times": ["a search for a fragment's poses with the learned potential PET-MAD (91 atoms): 1,495 s on 16 vCPUs (Intel Xeon).", "a search for a step's saddles with the learned potential PET-MAD (91 atoms): 903 s on 16 vCPUs (AMD EPYC).", "rev-vdW-DF2 search for a saddle and its ends in our DFT code, with the learned potential PET-MAD choosing the steps (91 atoms): 840 s on 16 vCPUs (Intel Xeon).", "rev-vdW-DF2 relaxation of a slab in our DFT code (84 atoms): 24 s on 16 vCPUs (AMD EPYC).", "rev-vdW-DF2 single point on a slab in our DFT code, with a search for lower electronic states, 3 runs (84 to 91 atoms): 22 to 1,143 s each on 16 vCPUs (AMD EPYC, Intel Xeon).", "r²SCAN+rVV10 single point on a slab in our DFT code, with a search for lower electronic states, 2 runs (84 to 91 atoms): 85 to 148 s each on 16 vCPUs (AMD EPYC).", "optB88-vdW single point on a slab in our DFT code, with a search for lower electronic states, 2 runs (84 to 91 atoms): 35 to 106 s each on 16 vCPUs (AMD EPYC, Intel Xeon).", "RPBE single point on a slab in our DFT code, with a search for lower electronic states, 2 runs (84 to 91 atoms): 26 to 113 s each on 16 vCPUs (AMD EPYC).", "searches for saddles and their ends with a learned potential, and not DFT (91 atoms): 28 s on one shared H100.", "rev-vdW-DF2 force constants of an adsorbate by finite differences in our DFT code, 2 runs (91 atoms): 673 to 1,110 s each on 16 vCPUs (Intel Xeon)."]}